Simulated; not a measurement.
{"formula": "V4AuC2As", "space_group": "P-6m2", "property": "plasma frequency and Fermi velocity", "method": {"name": "r²SCAN", "program": "The DFT code and BoltzTraP2 26.3.1", "known_error": "In our tests on 28 metals, its plasma frequencies missed the measured ones by 13% in the median and were mostly too high, most of all in the magnets Fe and FeSn, at 1.7 and 2.6 times the measured."}, "notes": ["BoltzTraP2 interpolated the bands from 208 irreducible k-points. The sums over the Fermi surface are at 300 K, without spin–orbit coupling. The plasma frequency is Drude's, unscreened. All electrons are taken to have one mean free path λ, which isn't calculated. Correlations that make electrons heavier are left out.", "These are the figures of the magnetic order that is given, and can change much with that order."], "caution": "The crystal's structure or ground state is in some doubt; see the notes after the results.", "structure": {"cell": {"a": 3.033, "c": 12.174}, "sites": [["V", "2g", 0, 0, 0.3519], ["V", "2h", "1/3", "2/3", 0.1806], ["Au", "1a", 0, 0, 0], ["C", "2i", "2/3", "1/3", 0.2624], ["As", "1d", "1/3", "2/3", 0.5]], "relaxed_in": "r²SCAN", "starting_structure": "a calculated one from the Open Quantum Materials Database"}, "values": {"plasma_frequency_eV": 2.97, "rms_fermi_velocity_1e5_m_per_s": 2.47, "resistivity_times_mean_free_path_1e-16_ohm_m2": 15.3, "lowest_plasma_frequency_eV": 2.74, "highest_plasma_frequency_eV": 3.08, "resistivity_times_mean_free_path_along_best_axis_1e-16_ohm_m2": 14.1, "resistivity_times_mean_free_path_along_worst_axis_1e-16_ohm_m2": 18.3, "spin_polarisation_of_current_percent": -1}, "ground_state": {"method": "r²SCAN", "program": "dft", "energy_above_hull_meV_per_atom": 52, "magnetic_order": "ferromagnetic", "kind_of_order_is_decided_in_this_method": false}, "notes_on_the_results": {"notes": ["The plasma frequency is 3.08 eV in the ab plane and 2.74 along c, with a root mean square of 2.97.", "The resistivity times λ is 14.1 × 10⁻¹⁶ Ω m² in the ab plane and 18.3 along c, with a harmonic mean of 15.3.", "The mean plasma frequency is 2.09 eV for the majority spin and 2.11 eV for the minority spin, which add in squares. In these sums the two spins have 0.34 and 0.32 states per eV and atom, with root-mean-square velocities of 2.42 and 2.53 × 10⁵ m/s. With one relaxation time, the current's spin polarisation is 1%, in favour of the minority spin.", "The remaining notes are on the crystal's structure and ground state.", "The magnetic order is undecided, since the lowest states are too close to rank with confidence. DFT often gives a metal weak moments that the real one lacks, so this one's may not be real."]}, "run_times": {"this_property": ["r²SCAN single point with band energies, 3 runs (8 atoms, 1,024 k-points, spin-polarised): from 14 s (bands at 81 k-points) to 25 s (bands at 320 k-points) on 16 vCPUs (AMD EPYC), summing to 58 s.", "BoltzTraP2, band interpolation and Boltzmann transport, 2 runs (8 atoms, 14 bands): 6 s (81 irreducible k-points) and 6 s (208 irreducible k-points) on 4 vCPUs (Intel Xeon).", "Together these used 16 vCPU-minutes."]}}